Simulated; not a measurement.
{"formula": "Li2AgScBr6", "space_group": "R3", "property": "spin–orbit splittings at the band edges", "method": {"name": "r²SCAN with spin–orbit coupling", "program": "dft", "known_error": "In our tests on 11 semiconductors with no atom heavier than tellurium, r²SCAN's split-off energies were typically 5% under the measured ones (in Carrier and Wei, arXiv:cond-mat/0403409), while its gaps are usually too narrow, and its spin splittings have had only one test against measurement (Sakano et al., arXiv:1205.3005)."}, "notes": ["The bands, and so the gap, were made self-consistent with spin–orbit coupling, with no atom moved.", "Coordinates of k are in the reciprocal axes of the conventional cell.", "The remaining notes are on the crystal's structure and ground state.", "r²SCAN+rVV10 puts Cu's and Ag's filled d levels too high, so such a compound's gap is typically 1 to 2 eV too narrow, and can close."], "values": {"r²SCAN_gap_without_the_coupling_eV": 2.82, "r²SCAN_gap_with_the_coupling_eV": 2.75, "valence_top_at": "near k = (0, 0, 0.94)", "conduction_bottom_at": "zone-boundary point k = (0, 0.5, 1)", "valence_spin_splitting_meV": 110, "conduction_spin_splitting_meV": 0, "conduction_spin_splitting_coefficient_α_eV_Å": "under 0.05"}, "structure": {"cell": {"a": 6.776, "c": 18.745}, "sites": [["Li", "3a", 0, 0, 0], ["Li", "3a", 0, 0, 0.49], ["Ag", "3a", 0, 0, 0.19], ["Sc", "3a", 0, 0, 0.6776], ["Br", "9b", -0.0005, 0.3417, 0.4193], ["Br", "9b", 0.0136, 0.6443, 0.2564]], "relaxed_in": "r²SCAN+rVV10", "starting_structure": "a calculated one from the Alexandria database"}, "ground_state": {"method": "r²SCAN+rVV10", "program": "dft", "energy_above_hull_meV_per_atom": 19, "magnetic_order": "none"}, "notes_on_the_results": {"notes": ["Without the coupling, neither edge is a threefold level that lies clear of the other bands, so no split-off energy is given.", "Spins at the valence edge: the band's two branches lie 109 meV apart. The edge lies 0.189 Å⁻¹ from the zone-boundary point k = (0, 0, 1.5), where time reversal makes them meet, and 66 meV higher than the band there. The mean of the two branches is higher at the edge too, and without the coupling the edge already lies 0.22 Å⁻¹ from that point. So it has been moved by something besides the splitting, and no linear coefficient describes it. Close to that point the band's branches part by 2αk, with α of 0.59 eV Å along [0 0 1] and next to nothing across it, which doesn't count as the edge's.", "Spins at the conduction edge: the band's two branches lie within 1 meV of each other. Near the zone-boundary point k = (0, 0.5, 1) they have no splitting that is linear in k, or one with a coefficient under 0.05 eV Å. The fit gives about 0.016, which is too small to be resolved here."]}, "run_times": {"this_property": ["r²SCAN single point, 2 runs (10 atoms): 5 s (50 k-points) and 14 s (196 k-points) on 4 vCPUs (AMD EPYC).", "r²SCAN single point with band energies, 2 runs (10 atoms, 50 k-points): 9 s (bands at 42 k-points) and 15 s (bands at 14 k-points) on 4 vCPUs.", "r²SCAN+SOC single point with band energies (10 atoms, 50 k-points, with a search for the band edges over many further k-points): 28 s on 16 vCPUs (Intel Xeon).", "Together these used 10 vCPU-minutes."]}}